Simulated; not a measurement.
{"formula": "CaSe2", "space_group": "I4/mcm", "property": "band gap under pressure", "method": {"name": "r²SCAN, from cells of slightly less and more volume with the shape and atoms relaxed, at 0 K", "program": "dft", "known_error": "In our tests of r²SCAN on nine mostly stiff crystals without moments, the gap's dE/d ln V was on average 1.0 eV from the measured one and its dE/dP 7 meV per GPa, though a soft crystal's error per GPa can be many times that."}, "caution": "Some of these results are doubtful; see the notes after them.", "structure": {"cell": {"a": 6.264, "c": 7.517}, "sites": [["Ca", "4a", 0, 0, 0.25], ["Se", "8h", 0.1355, 0.6355, 0]], "relaxed_in": "r²SCAN", "starting_structure": "a calculated one from the Alexandria database"}, "values": {"gap_slope_with_pressure_meV_per_GPa": -10.5, "gap_slope_with_log_volume_eV": 0.52, "least_direct_gap_slope_with_log_volume_eV": -0.65, "hydrostatic_bulk_modulus_GPa": 49.9}, "ground_state": {"method": "r²SCAN", "program": "dft", "energy_above_hull_meV_per_atom": 59, "band_gap_eV": 0.76, "magnetic_order": "none"}, "notes_on_the_results": {"notes": ["With 2% less and more volume (steps of 0.02 in ln V), and the shape and atoms relaxed, the pressure changes by +1.04 and −0.96 GPa, which is a bulk modulus of 49.9 GPa. Each 1% of volume changes a by 0.28% and c by 0.45%.", "The r²SCAN gap changes by −12 meV when squeezed and by +9 meV when stretched, so dE/d ln V is 0.52 eV and dE/dP is −10.5 meV per GPa.", "The least direct gap changes by +12 meV when squeezed and by −14 meV when stretched, so its dE/d ln V is −0.65 eV and its dE/dP is 13.0 meV per GPa.", "A slope of under 1 eV in the volume is within the method's error, so even its sign is unsure.", "The remaining notes are on the crystal's structure and ground state.", "At its size, the gap in r²SCAN is typically 20 to 40% too narrow, by our tests, and can be under half the real one."]}, "run_times": {"this_property": ["r²SCAN relaxation in a fixed cell, 5 runs (6 atoms, 7×7×7 k-mesh): from 10 s (2 steps) to 17 s (3 steps) on 4 vCPUs (AMD EPYC), summing to 63 s.", "r²SCAN single point with band energies, 3 runs (6 atoms, bands at 41 k-points): from 8 s to 9 s (both of those: 144 k-points) on 4 vCPUs (AMD EPYC), summing to 26 s.", "Together these used 5.9 vCPU-minutes."]}}